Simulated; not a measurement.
{"formula": "RbCuMoCl6", "space_group": "C2", "property": "refractive index and optical absorption", "method": {"name": "r²SCAN+U+rVV10 by independent particles, moved to HSE06's gap, without excitons, local fields, phonons or spin–orbit coupling", "program": "dft", "known_error": "We have no test on magnets, and in our tests on 54 other crystals with direct gaps over 1.2 eV, it missed the refractive index measured below the gap by 3% on average."}, "notes": ["In a magnet one shift for all transitions is crude, and those within an ion's own shell, which colour many such crystals, are missing.", "The onsets share the error of HSE06's gap. In our tests on 44 magnetic insulators of 3d metals, HSE06 missed the measured gap, mostly an edge of absorption, by 0.7 eV on average, and was usually too wide.", "The remaining notes are on the crystal's structure and ground state.", "r²SCAN binds monovalent Cu in halides too weakly against divalent Cu and the metal, by 0.3 to 0.5 eV for each Cu atom in our tests against measurement. So it makes the real CuCl, CuBr and CuI unstable, and halides with less Cu too stable.", "r²SCAN+U+rVV10 can choose the wrong magnetic order, or give one to a crystal that really has none."], "caution": "Some of these results are doubtful; see the notes after them.", "values": {"refractive_index_at_long_wavelengths": 1.84, "electronic_permittivity": 3.39, "refractive_index_at_589_nm": 1.93, "refractive_index_at_589_nm_by_polarisation": {"along b": 1.69, "at 11° from c": 1.81, "at 15° from a": 2.27}, "birefringence_at_long_wavelengths": 0.126, "birefringence_at_589_nm": 0.583, "abbe_number": null, "onset_of_direct_absorption_at_1_per_μm_eV": 1.73, "onset_above_band_gap_eV": 0.09, "onset_of_direct_absorption_at_10_per_μm_eV": 2.22, "direct_absorption_at_589_nm_per_μm": 4.5, "efficiency_of_an_ideal_solar_cell_0.5_μm_thick_by_direct_absorption_percent": 20.1}, "structure": {"cell": {"a": 6.512, "b": 10.592, "c": 7.324, "beta": 93.1}, "sites": [["Rb", "2a", 0, 0, 0], ["Cu", "2b", 0, 0.311, 0.5], ["Mo", "2b", 0, 0.6484, 0.5], ["Cl", "4c", 0.1345, 0.4686, 0.6902], ["Cl", "4c", 0.1696, 0.7958, 0.714], ["Cl", "4c", 0.1815, 0.1583, 0.6683]], "relaxed_in": "r²SCAN+U+rVV10 (U = 2.7 eV on Mo)", "starting_structure": "a calculated one from the Alexandria database"}, "ground_state": {"method": "r²SCAN+U+rVV10", "program": "dft", "energy_above_hull_meV_per_atom": 40, "magnetic_order": "antiferromagnetic"}, "notes_on_the_results": {"notes": ["Every transition is moved up by 0.80 eV, which makes the least direct gap 1.64 eV, as in HSE06. That is also its band gap.", "The transition across r²SCAN+U+rVV10's least direct gap is forbidden or nearly so: its Kane energy 2|p|²/m is under 0.01 eV. No transition at that point up to 3.0 eV higher has a mean Kane energy of 1 eV.", "Some polarisation reaches 1 per μm at 1.70 eV, but from 2.52 to 2.72 eV none does, and only at 2.81 eV do they all. The first polarisation lies at 20° from a and the last at 9° from a, 30° apart. In between, the strongest absorption falls back to 0.00 per μm, at 2.62 eV.", "Up to 9 eV, the mean ε₂, smoothed by 0.1 eV, has 7 peaks, of which the lowest in energy and the most prominent are 1.0 at 2.2 eV, 0.89 at 2.9 eV, 3.5 at 6.7 eV and 3.0 at 7.7 eV.", "Light of 589 nm lies above the direct gap, so the index there is the real part of a complex one, which we haven't tested and which can change fast with the wavelength. The mean index doesn't rise from 656 nm to 486, where it is 1.94 and 1.82, so it has no Abbe number.", "Sunlight (AM1.5G) offers 24.3 mA/cm² above the band gap of 1.64 eV, of which a film 500 nm thick on a mirror, with no reflection at its front, absorbs 16.3. With only the radiative loss of a perfect absorber with that gap, a film's efficiency would be 20.1%.", "A weaker band lies below the main absorption, and the onset at 1 per μm may be either's.", "The remaining notes are on the crystal's structure and ground state.", "The crystal's relaxation began in space group P312 with 9 atoms in the primitive cell, and didn't keep that symmetry.", "The gap in r²SCAN+U+rVV10 may be too narrow, but a U on Mo or W can also open a gap in a crystal that is really a metal."]}, "run_times": {"this_property": ["HSE06 single point with band energies (18 atoms, 20 k-points, bands at 8 k-points, spin-polarised): 71 s on 16 vCPUs (Intel Xeon).", "r²SCAN+U+rVV10 single point with independent-particle optics (18 atoms, 84 k-points, 184 bands, k·p interpolation between the k-points, spin-polarised): 2.4 min on 16 vCPUs (Intel Xeon).", "r²SCAN+U+rVV10 single point with independent-particle optics (18 atoms, 84 k-points, 1 k-point for the optics, 38 empty bands, spin-polarised): 60 s on 16 vCPUs (Intel Xeon).", "Together these used 73 vCPU-minutes."]}}